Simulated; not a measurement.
{"formula": "Li4Sr3Sb4", "space_group": "Immm", "property": "Seebeck coefficient against doping and temperature", "of": {"carriers": "electrons"}, "method": {"name": "Boltzmann equation at a constant relaxation time, on r²SCAN's bands with spin–orbit coupling and without rVV10", "program": "The DFT code and BoltzTraP2 26.3.1", "known_error": "In our tests on six undoped semimetals at 300 K, it had the wrong sign in four, and missed the measured coefficients by 9 to 177 μV/K. In later tests with the DFT code on ScAs and WSi₂, whose bands overlap by over 1 eV, it had the right signs, and missed their small coefficients by up to 7 μV/K. Our only test on a doped crystal whose bands overlap by over 0.1 eV in r²SCAN was Cu₃SbSe₄, which is really a semiconductor, and there it missed measured coefficients by up to 340 μV/K."}, "notes": ["BoltzTraP2 interpolated the bands from 536 k-points that symmetry leaves distinct, and misses further points near the edges by about 1 meV.", "Each mass is that of one parabolic band with as many electrons and the same conductivity or Seebeck coefficient. Those are of the electrons alone, and count the undoped crystal's own among them.", "While one sign of carrier conducts, the coefficient depends on how the relaxation time changes with energy, and not on its length. The second set of values has scattering in proportion to the density of states, which in doped crystals missed measurements by more, nearly always falling short, and sometimes had the wrong sign. Among undoped semimetals it had the measured sign in CoSi, NbP, NbAs, TaAs and ScAs, but on r²SCAN's bands not in Fe₂VAl.", "Doping only moves the Fermi level in the static crystal's bands, which is crude at 10²¹ per cm³. Phonon drag and polarons are left out, and whether the crystal can be so doped or so heated isn't calculated."], "caution": "Some of these results are doubtful; see the notes after them.", "values": {"net_doping_per_cm3": [1e+18, 1e+19, 1e+20, 1e+21], "seebeck_coefficient_microvolt_per_K": {"300 K": [-3, -4, -7, -14], "600 K": [-6, -7, -13, -28], "900 K": [-10, -11, -18, -38]}, "seebeck_coefficient_with_scattering_by_density_of_states_microvolt_per_K": {"300 K": [-33, -34, -38, -9], "600 K": [-55, -55, -60, -19], "900 K": [-66, -67, -69, -28]}, "seebeck_coefficient_by_axis_microvolt_per_K": {"a": {"300 K": [34, 34, 31, -11], "600 K": [63, 62, 56, -19], "900 K": [80, 79, 73, -17]}, "b": {"300 K": [-25, -25, -25, -15], "600 K": [-44, -44, -45, -29], "900 K": [-58, -59, -60, -42]}, "c": {"300 K": [67, 68, 80, -14], "600 K": [112, 113, 123, -6], "900 K": [141, 142, 150, 48]}}, "conductivity_over_relaxation_time_1e18_per_ohm_m_s": {"300 K": [28, 28, 29, 59], "600 K": [30, 30, 31, 59], "900 K": [34, 34, 34, 59]}, "conductivity_over_relaxation_time_by_axis_1e18_per_ohm_m_s": {"a": {"300 K": [22, 22, 20, 22], "600 K": [24, 24, 22, 22], "900 K": [27, 27, 25, 22]}, "b": {"300 K": [57, 57, 61, 150], "600 K": [62, 62, 66, 150], "900 K": [68, 69, 73, 150]}, "c": {"300 K": [5.4, 5.3, 4.2, 0.78], "600 K": [5.4, 5.3, 4.4, 0.82], "900 K": [5.8, 5.7, 4.9, 0.98]}}, "undoped_seebeck_coefficient_microvolt_per_K": {"300 K": -3, "600 K": -6, "900 K": -10}, "undoped_seebeck_coefficient_with_scattering_by_density_of_states_microvolt_per_K": {"300 K": -33, "600 K": -55, "900 K": -66}, "undoped_seebeck_coefficient_by_axis_microvolt_per_K": {"a": {"300 K": 34, "600 K": 63, "900 K": 80}, "b": {"300 K": -25, "600 K": -44, "900 K": -58}, "c": {"300 K": 67, "600 K": 112, "900 K": 141}}, "undoped_conductivity_over_relaxation_time_1e18_per_ohm_m_s": {"300 K": 28, "600 K": 30, "900 K": 34}, "undoped_conductivity_over_relaxation_time_by_axis_1e18_per_ohm_m_s": {"a": {"300 K": 22, "600 K": 24, "900 K": 27}, "b": {"300 K": 57, "600 K": 62, "900 K": 68}, "c": {"300 K": 5.4, "600 K": 5.4, "900 K": 5.8}}, "undoped_carriers_of_each_sign_per_cm3": {"300 K": 2e+20, "600 K": 2.3e+20, "900 K": 2.9e+20}, "fermi_level_above_the_conduction_band_bottom_eV": {"300 K": [0.1, 0.1, 0.12, 0.45], "600 K": [0.11, 0.11, 0.13, 0.44], "900 K": [0.12, 0.12, 0.15, 0.44]}, "conductivity_mass_in_electron_masses": {"300 K": [0.39, 0.4, 0.4, 0.48], "600 K": [0.41, 0.41, 0.41, 0.48], "900 K": [0.42, 0.42, 0.43, 0.49]}, "seebeck_mass_in_electron_masses": {"300 K": [0.83, 0.83, 0.79, 0.47], "600 K": [0.76, 0.76, 0.73, 0.48], "900 K": [0.69, 0.68, 0.67, 0.48]}, "highest_power_factor_over_relaxation_time_1e10_W_per_m_K2_s": {"300 K": 1.6, "600 K": 5.1, "900 K": 9.0}, "doping_at_that_power_factor_per_cm3": {"300 K": 7e+20, "600 K": 8e+20, "900 K": 9e+20}, "seebeck_coefficient_at_that_power_factor_microvolt_per_K": {"300 K": -19, "600 K": -32, "900 K": -41}, "overlap_of_these_bands_eV": 0.3}, "structure": {"cell": {"a": 4.808, "b": 7.471, "c": 15.8}, "sites": [["Li", "8l", 0, 0.3065, 0.3241], ["Sr", "2a", 0, 0, 0], ["Sr", "4j", 0.5, 0, 0.3694], ["Sb", "4h", 0, 0.1904, 0.5], ["Sb", "4i", 0, 0, 0.2134]], "relaxed_in": "r²SCAN+rVV10", "starting_structure": "a measured one from the Crystallography Open Database"}, "ground_state": {"method": "r²SCAN+rVV10", "program": "dft", "energy_above_hull_meV_per_atom": 0, "magnetic_order": "none"}, "notes_on_the_results": {"notes": ["The undoped crystal's own electrons and holes change the coefficient by 10 μV/K or more up to 10²⁰ per cm³ at 300 K, up to 10²⁰ at 600 K and up to 10²⁰ at 900 K, and the second set's often at heavier doping and lower temperature too. Those values hang on the overlap, and on giving electrons and holes the same relaxation time. r²SCAN can close a real gap. HSE06 gives these bands no gap.", "The bands have an overlap of 0.30 eV, against an overlap of 0.31 eV without spin–orbit coupling. A narrow gap or an overlap can change much with the method, and these results with it.", "Within 0.3 eV of their bottom, the conduction bands have minima at a point near k = (0.06, 0.51, 0) (4 valleys). Here k is in the reciprocal axes of the conventional cell. Valleys with a barrier of under 15 meV between them count as one.", "If the real crystal has a gap, even HSE06 may leave it too narrow or closed, since the structure was relaxed without one, which can move the bonds that set it.", "The undoped values hang on the overlap, and the coefficient above all on the assumption that electrons and holes have the same relaxation time.", "The values without an axis are for grains of all orientations side by side. It can conduct under 5% as well along c as it does at best, so the coefficient there is of little use, and a few carriers of the other sign can set it.", "The highest power factor is sought among the dopings of 10¹⁷ to 10²¹ per cm³ that give the coefficient the carriers' own sign, and leave the Fermi level within 0.5 eV of the overlap. At 300, 600 and 900 K its coefficient is under 100 μV/K in size, so the carriers' own conduction of heat would leave a poor thermoelectric."]}, "run_times": {"this_property": ["r²SCAN single point, 3 runs (11 atoms): from 8 s (45 k-points) to 25 s (320 k-points) on 4 vCPUs (AMD EPYC), summing to 47 s.", "r²SCAN single point with band energies, 2 runs (11 atoms, 160 k-points): 13 s (bands at 175 k-points) and 21 s (bands at 480 k-points) on 16 vCPUs (AMD EPYC).", "r²SCAN single point with band energies (11 atoms, 160 k-points, bands at 14 k-points): 16 s on 4 vCPUs (AMD EPYC).", "r²SCAN+SOC single point with band energies, 4 runs (11 atoms, 192 k-points): from 20 s (bands at 30 k-points) to 63 s (bands at 254 k-points) on 16 vCPUs (AMD EPYC), summing to 2.9 min.", "BoltzTraP2, band interpolation and Boltzmann transport (11 atoms, 7 bands, 536 irreducible k-points): 14 s on 4 vCPUs (AMD EPYC).", "BoltzTraP2, band interpolation and search for valleys (11 atoms, 7 bands, 536 irreducible k-points): 10 s on 4 vCPUs (AMD EPYC).", "Together these used 62 vCPU-minutes."]}}